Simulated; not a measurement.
{"formula": "LiSm2OsO6", "space_group": "P2_1/c", "property": "magnetic ground state among collinear orders", "method": {"name": "r²SCAN", "program": "our DFT code", "known_error": "On insulators without a U in our tests, it told rightly whether a magnet has a net moment or is an antiferromagnet in 124 of 135, missed measured ordered moments by 0.4 μB on average, and gave an order to 9 of 22 that really have none. Its competing phases and elements may have used one too. Put on one zero, their energies agreed within 0.13 meV per atom in nine of ten, but about one magnetic run in fifty ended in another state."}, "notes": ["The moments are spins alone, and a site's is that within a sphere whose radius is about 0.4 of its atom's shortest bond. That holds only a third to three quarters of a 4d or 5d ion's spin.", "A label such as O1 counts that element's sites, in the structure's order.", "The values with spin–orbit coupling rest on a further run, with no atom moved and the spins started along c. All the others leave it out. That run, and the one without it on the same k-points, are VASP's in r²SCAN, since our DFT code can't add it with our PAW files that hold 4f electrons in the core. VASP's hold them there too.", "Sm is calculated as trivalent, with its 4f electrons held in the core, so their moment and levels are left out. Its PAW file is pslibrary's, regenerated with an added f projector that was set by agreement with VASP.", "Sm's empty 4f level may really lie below the conduction band, and narrow the gap.", "With spin–orbit coupling a gap in r²SCAN is usually too narrow, so it needn't be nearer the real one than the gap without.", "The ground state's values with spin–orbit coupling are our DFT code's without it, plus the changes that VASP finds in r²SCAN, since our DFT code can't add it with our PAW files that hold 4f electrons in the core.", "The magnetic orders were compared without spin–orbit coupling, which is strong on Os, and can change which is lowest."], "caution": "Some of these results are doubtful; see the notes after them.", "structure": {"cell": {"a": 5.367, "b": 5.762, "c": 9.295, "beta": 124.53}, "sites": [["Li", "2a", 0, 0, 0], ["Sm", "4e", 0.2301, 0.0739, 0.7487], ["Os", "2d", 0.5, 0, 0.5], ["O", "4e", 0.1505, 0.1835, 0.4499], ["O", "4e", 0.2669, 0.7097, 0.4442], ["O", "4e", 0.3598, 0.0347, 0.2552]], "relaxed_in": "r²SCAN", "starting_structure": "a calculated one from the Materials Project"}, "values": {"magnetic_order_without_4f_moments": "antiferromagnetic", "kind_of_order_is_decided_in_this_method": true, "net_moment_without_4f_moments_μB_per_formula_unit": 0.0, "site_moments_without_4f_moments_μB": {"Os": [1.34, -1.34], "O1": [0.13, -0.13], "O2": [0.11, -0.11], "O3": [0.12, -0.12]}, "with_spin_orbit": {"sizes_of_spin_moments_without_4f_moments_μB": {"Os": 1.31}}, "without_it_on_the_same_k_points": {"sizes_of_spin_moments_without_4f_moments_μB": {"Os": 1.35}}, "list_of_orders": [{"order": "the ground state's order (spins opposed in all of the Os–Os pairs at 5.37 Å, half at 5.47 Å and all at 5.76 Å)", "energy_meV_per_magnetic_atom": -20}, {"order": "spins opposed in none of the Os–Os pairs at 5.37 Å, half at 5.47 Å and all at 5.76 Å", "energy_meV_per_magnetic_atom": -19.6}, {"order": "spins opposed in none of the Os–Os pairs at 5.37 Å, all at 5.47 Å and none at 5.76 Å", "energy_meV_per_magnetic_atom": -19.0}, {"order": "spins opposed in all of the Os–Os pairs at 5.37 Å, none at 5.47 Å and none at 5.76 Å", "energy_meV_per_magnetic_atom": -12.1}, {"order": "parallel spins", "energy_meV_per_magnetic_atom": 0}]}, "ground_state": {"method": "r²SCAN", "program": "our DFT code", "energy_above_hull_meV_per_atom": 0}, "notes_on_the_results": {"notes": ["By their coarse meshes of k-points, the list's energies can be several meV off.", "Spins are opposed in all of the Os–Os pairs at 5.37 Å and in half at 5.47 Å. The spins form alternating (1 1 −1) layers, 3.9 Å apart.", "This is the lowest state found from nine collinear starts. The list's distances and energies, per Os, are from rougher runs with fewer k-points, on the structure relaxed from parallel spins. With the full k-points, and relaxed only where that promised a gain, this state lies 20 meV per Os below parallel spins. Relaxing this order promised next to no gain, so its structure is the one to which the parallel start relaxed. The list leaves out further states, from −10.8 up.", "By our own fit to the orders' energies, the couplings compete. So a non-collinear order, which this search leaves out, may be lower.", "The ground state's band edges weren't searched for again with spin–orbit coupling, so its gap with that may be too wide.", "Without a U, the gap in r²SCAN of a compound with moments on an open d shell can be several times too narrow."]}}